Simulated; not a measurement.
{"formula": "CaFeP", "space_group": "P4/nmm", "property": "plasma frequency and Fermi velocity", "method": {"name": "r²SCAN+rVV10", "program": "The DFT code and BoltzTraP2 26.3.1", "known_error": "In our tests on 28 metals, its plasma frequencies missed the measured ones by 13% in the median and were mostly too high, most of all in the magnets Fe and FeSn, at 1.7 and 2.6 times the measured."}, "notes": ["BoltzTraP2 interpolated the bands from 2907 irreducible k-points. The sums over the Fermi surface are at 300 K, without spin–orbit coupling. The plasma frequency is Drude's, unscreened. All electrons are taken to have one mean free path λ, which isn't calculated. Correlations that make electrons heavier are left out.", "These are the figures of the magnetic order that is given, and can change much with that order.", "The remaining notes are on the crystal's structure and ground state.", "r²SCAN puts the magnetic metals Cr, Fe and Co too low in energy beside many of their compounds, so one that has been made can seem unstable, most of all where that element is among its competing phases.", "In square sheets of Fe in tetrahedra, r²SCAN gives moments that are too large, and often a gap. Real crystals with such sheets are mostly metals, with smaller moments or, as in FeSe and LiFeAs, no magnetic order.", "r²SCAN+rVV10 can give a metal moments that are too large, or that the real one lacks, and can choose the wrong order."], "caution": "Some of these results are doubtful; see the notes after them.", "structure": {"origin_choice": 2, "cell": {"a": 3.858, "c": 7.102}, "sites": [["Ca", "2c", 0.25, 0.25, 0.3353], ["Fe", "2a", 0.75, 0.25, 0], ["P", "2c", 0.25, 0.25, 0.784]], "relaxed_in": "r²SCAN+rVV10", "starting_structure": "a calculated one from the Alexandria database"}, "values": {"plasma_frequency_eV": 1.26, "rms_fermi_velocity_1e5_m_per_s": 3.25, "resistivity_times_mean_free_path_1e-16_ohm_m2": 115, "lowest_plasma_frequency_eV": 0.3, "highest_plasma_frequency_eV": 1.52, "resistivity_times_mean_free_path_along_best_axis_1e-16_ohm_m2": 80.2, "resistivity_times_mean_free_path_along_worst_axis_1e-16_ohm_m2": 868, "spin_polarisation_of_current_percent": 7}, "ground_state": {"method": "r²SCAN+rVV10", "program": "dft", "energy_above_hull_meV_per_atom": 94, "magnetic_order": "ferromagnetic", "kind_of_order_is_decided_in_this_method": false}, "notes_on_the_results": {"notes": ["The plasma frequency is 1.52 eV in the ab plane and 0.30 along c, with a root mean square of 1.26.", "The resistivity times λ is 80.2 × 10⁻¹⁶ Ω m² in the ab plane and 868 along c, with a harmonic mean of 115.", "The mean plasma frequency is 0.92 eV for the majority spin and 0.86 eV for the minority spin, which add in squares. In these sums the two spins have 0.03 and 0.07 states per eV and atom, with root-mean-square velocities of 4.43 and 2.63 × 10⁵ m/s. With one relaxation time, the current's spin polarisation is 7%, in favour of the majority spin.", "In this method it has few carriers, whose number rests on a slight overlap of the bands, so these figures are only rough.", "The remaining notes are on the crystal's structure and ground state.", "The crystal's relaxation moved far from the starting structure.", "The crystal's strongest bonds, judged by their lengths, formed layers before its relaxation, and now form a three-dimensional network.", "The magnetic order is undecided, since the lowest states are too close to rank with confidence."]}, "run_times": {"this_property": ["r²SCAN+rVV10 single point with band energies, 12 runs (6 atoms, 810 k-points, spin-polarised): from 9 s (bands at 84 k-points) to 17 s (bands at 969 k-points) on 16 vCPUs (AMD EPYC), summing to 2.7 min.", "BoltzTraP2, band interpolation and Boltzmann transport, 5 runs (6 atoms, 9 bands): from 4 s (192 irreducible k-points) to 96 s (2,907 irreducible k-points) on 4 vCPUs (AMD EPYC), summing to 2.1 min.", "Together these used 51 vCPU-minutes."]}}